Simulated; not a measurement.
{"formula": "Y2Cu2Te", "space_group": "P-6m2", "property": "relaxed structure and formation energy", "method": {"name": "r²SCAN", "program": "dft", "known_error": "On compounds other than oxides and halides in our tests, it missed measured formation enthalpies by 0.06 eV per atom and volumes by 1.6% on average. Its competing phases and elements may have used any of our builds. Put on one zero, their energies agreed within 0.13 meV per atom in nine of ten, but about one magnetic run in fifty ended in another state."}, "notes": ["A learned potential took the relaxation's first steps, and DFT finished it. No distortion of lower symmetry was looked for, except any that an order of spins or orbitals brings, so the crystal may be unstable against one.", "The values with spin–orbit coupling rest on a further run, with no atom moved. All the others leave it out.", "The hull is built from a list of measured and predicted phases of these elements, in the same method. Most of those were relaxed by a learned potential and then loosely by DFT, which in a few left the potential's cell as it was.", "In our tests the cohesive energies of 22 transition metals missed by 0.4 eV per atom on average, and a compound carries its elements' errors in proportion.", "The states at the Fermi level are averaged over about 0.1 eV.", "A label such as Cu1 counts that element's sites, in the structure's order.", "The formation energy is relative to hcp Y (ferromagnetic in r²SCAN, unlike the real metal; the moments lower that metal by about 40 meV per Y atom), fcc Cu and trigonal Te.", "Our list of phases has no other structure of this formula, so none was compared."], "structure": {"cell": {"a": 4.124, "c": 7.87}, "sites": [["Y", "2g", 0, 0, 0.2333], ["Cu", "1c", "1/3", "2/3", 0], ["Cu", "1e", "2/3", "1/3", 0], ["Te", "1d", "1/3", "2/3", 0.5]], "relaxed_in": "r²SCAN", "before_relaxation": {"source": "a guess, made by putting other elements into another crystal's structure, and relaxing or resizing it with learned potentials", "space_group": "P-6m2", "cell": {"a": 4.186, "c": 7.697}, "sites": [["Y", "2g", 0, 0, 0.2293], ["Cu", "1c", "1/3", "2/3", 0], ["Cu", "1e", "2/3", "1/3", 0], ["Te", "1d", "1/3", "2/3", 0.5]]}}, "values": {"formation_energy_eV_per_atom": -0.783, "energy_above_hull_meV_per_atom": 0, "cohesive_energy_eV_per_atom": 4.44, "band_gap_eV": 0.0, "states_at_fermi_level_per_eV_per_atom": 0.62, "unenhanced_sommerfeld_coefficient_mJ_per_K2_per_mol_of_atoms": 1.46, "density_g_per_cm3": 6.2, "volume_Å3_per_atom": 23.18, "magnetic_order": "none", "formation_energy_with_spin_orbit_eV_per_atom": -0.78, "band_gap_with_spin_orbit_eV": 0.0, "states_at_fermi_level_with_spin_orbit_per_eV_per_atom": 0.62, "dimensions_of_bonding": 3, "is_polar": false, "nearest_neighbours_Å": {"Cu–Cu": 2.38, "Y–Cu": 3.01, "Y–Te": 3.17}, "neighbours": {"Y": "6 Cu at 3.01 Å, 3 Te at 3.17 Å and 1 Y at 3.67 Å", "Cu1": "3 Cu at 2.38 Å and 6 Y at 3.01 Å", "Cu2": "3 Cu at 2.38 Å and 6 Y at 3.01 Å", "Te": "6 Y at 3.17 Å [TeY₆ trigonal prism]"}, "lowest_mixture_of_other_formulas": [{"formula": "Y6CuTe5", "space_group": "C2/m", "share_of_atoms": 0.48, "formation_energy_eV_per_atom": -1.371, "structure_is_from": "Alexandria"}, {"formula": "YCu2", "space_group": "Imma", "share_of_atoms": 0.44, "formation_energy_eV_per_atom": -0.244, "structure_is_from": "the Materials Project"}, {"formula": "YCu5", "space_group": "P6/mmm", "share_of_atoms": 0.08, "formation_energy_eV_per_atom": -0.194, "structure_is_from": "the Materials Project"}], "energy_above_that_mixture_meV_per_atom": -1}, "notes_on_the_results": {"notes": ["Through its 3 Te, Y shares a face with 1 Y, and corners with 12 Y (Y–Te–Y 81 to 136°). That count leaves out Cu.", "The relaxed crystal is itself among the listed phases, one built by analogy with a form of Y₂Zn₂Te.", "No lower state came from starting with parallel or opposed spins. The first, coarse run had moments, which died in the relaxation."]}, "run_times": {"relaxation_and_ground_state": ["The learned potential PET-MAD, first guess at the structure, which DFT may not use (5 atoms): 11 s on 4 vCPUs (AMD EPYC).", "r²SCAN single point, 11 runs: from 8 s (5 atoms, 405 k-points, light settings) to 34 s (10 atoms, 243 k-points, spin-polarised, light settings) on 4 vCPUs (AMD EPYC), summing to 2.7 min.", "r²SCAN single point, 2 runs (10 atoms, 250 k-points, spin-polarised, light settings): 22 to 35 s each on 16 vCPUs (AMD EPYC).", "r²SCAN relaxation, 2 runs (5 atoms, 405 k-points, spin-polarised, 7 steps): 45 to 56 s each on 4 vCPUs (AMD EPYC).", "r²SCAN single point with band energies (5 atoms, 500 k-points, bands at 168 k-points): 14 s on 4 vCPUs (AMD EPYC).", "r²SCAN single point with density of states (5 atoms, 196 k-points, 1,568-point k-mesh for the density of states): 11 s on 4 vCPUs (AMD EPYC).", "r²SCAN+SOC single point with density of states (5 atoms, 196 k-points, 1,568-point k-mesh for the density of states): 17 s on 16 vCPUs (AMD EPYC).", "Together these used 40 vCPU-minutes."]}}